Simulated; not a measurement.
{"formula": "Ti4FeRu3", "space_group": "Pmmm", "property": "Bader charges", "method": {"name": "r²SCAN, with Bader's analysis of the density", "program": "our DFT code", "known_error": "In our tests on over 100 crystals, our DFT code's and VASP's mean charges of an element differed by 0.01 e in the median, and by about 0.3 e at most, in perchlorates, where our DFT code's match a calculation with all the electrons."}, "notes": ["Sites are numbered by element in the order of the structure's list, and are given only where an element's atoms differ by 0.05 e or more.", "A Bader charge is not an oxidation state: in a salt it's usually smaller, and in an alloy it also counts how the atoms share the space.", "Our own script averages the atoms' charges, and gives any maximum of the density on a bond between two like atoms of a non-metal or metalloid to those atoms.", "Electrons between the atoms, as in an electride, count as an atom's unless the density has a maximum there.", "The remaining notes are on the crystal's structure and ground state.", "r²SCAN puts the magnetic metals Cr, Fe and Co too low in energy beside many of their compounds, so one that has been made can seem unstable, most of all where that element is among its competing phases.", "A non-collinear magnetic order, of which none was calculated, may be lower.", "r²SCAN can give a metal moments that are too large, or that the real one lacks, and can choose the wrong order."], "structure": {"cell": {"a": 3.054, "b": 4.299, "c": 8.582}, "sites": [["Ti", "1a", 0, 0, 0], ["Ti", "1c", 0, 0, 0.5], ["Ti", "2r", 0, 0.5, 0.2433], ["Fe", "1f", 0.5, 0.5, 0], ["Ru", "1h", 0.5, 0.5, 0.5], ["Ru", "2s", 0.5, 0, 0.2475]], "relaxed_in": "r²SCAN", "starting_structure": "a calculated one from the Alexandria database"}, "values": {"mean_charges_e": {"Ti": 1.4, "Fe": -1.06, "Ru": -1.52}, "charges_of_unlike_sites_e": {"Ti1": 1.37, "Ti2": 1.44, "Ti3": 1.4, "Ru1": -1.42, "Ru2": -1.57}, "mean_basin_volumes_Å3": {"Ti": 9.3, "Fe": 16.1, "Ru": 19.8}}, "ground_state": {"method": "r²SCAN", "program": "our DFT code", "energy_above_hull_meV_per_atom": 11, "magnetic_order": "antiferromagnetic"}, "run_times": {"this_property": ["Our DFT code, r²SCAN single point with Bader charges (16 atoms, 352 k-points, spin-polarised): 5.1 min on 16 vCPUs (AMD EPYC)."]}}